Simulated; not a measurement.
{"guest": "Rh", "face": "CoAl(110)", "about": "Rh in place of Co, from the face inwards. That bears on whether it gathers at the face of a growing film of CoAl, or is buried in it. The face was cut from the crystal with a = 2.84 Å, with Al and Co outermost. It's the face that NiAl and RhAl have lowest in rev-vdW-DF2, and its surface energy is 5% above that of CoAl's own lowest, (210), at the middle of the film's range of chemical potentials. In r²SCAN+rVV10 a thinner clean slab has a lower magnetic state, which isn't used.", "method": "Plane-wave PAW DFT in VASP 6.6.1, with its usual datasets at 450 eV. rev-vdW-DF2 made the structures, from the proposals of the learned potential PET-MAD. RPBE, BEEF-vdW and r²SCAN+rVV10 are single points on those, with all lengths scaled to each one's own lattice. The face is an ideal one, in a small cell with no other defect, and energies are electronic unless they say otherwise. The slab is Al36Co36, 10.1 Å thick with its lowest 24 atoms held, in a cell of 0.68 nm² by 23.5 Å. Its k-mesh is 3×3 for structures and 4×4 shifted for energies, which are extrapolated from a Gaussian smearing of 0.2 eV, and have a dipole correction. The slab's runs have no spin, and each state was tested for a magnet from one start in rev-vdW-DF2. Against rev-vdW-DF2's, lengths are +1.3% in RPBE, +0.7% in BEEF-vdW, -0.7% in r²SCAN+rVV10. The guest is counted from solid Rh, and the atom that it replaces from ferromagnetic solid Co, which needn't be in equilibrium with this compound.", "search": "One Co atom was replaced in each of 3 of its planes. At each site, PET-MAD relaxed 32 starts up to 1.5 Å off the site, and DFT the lowest one or two that stayed within 2.4 Å of it and left the other atoms on theirs. Any structure in which whole planes of the film had slid was set aside, even if lower, since these values are for the unfaulted film. The guest may be lower between the atoms, on top of the face, or where a neighbour has filled the site, none of which is sought here, and nor is any barrier.", "known_errors": ["Our check against measurements, mostly quoted ones, had only lone atoms in pure metals, with no halogen and only two on a lattice site. It added the interstitials' zero-point energies. For the deepest H's energy against the enthalpy of solution in the bulk, in 14 cases (H), rev-vdW-DF2 was off by a mean 0.11 eV (24% of their mean size), and by 21% in the changes between them, which met our mark. The first figure is 42% in RPBE, 52% in BEEF-vdW and 23% in r²SCAN+rVV10. For the face's state against the deepest, beside the enthalpy of segregation, in 15 cases (C, S, Si and H), rev-vdW-DF2 was off by a mean 0.29 eV (23% of their mean size), and by 56% in the changes between them, which missed our mark. The first figure is 25% in RPBE, 25% in BEEF-vdW and 30% in r²SCAN+rVV10. Those on a lattice site were off by 0.70 eV (50%) and 0.75 eV (79%), against measurements that we had marked beforehand as weak.", "In random samples, the differences between a case's states and tops moved by a mean 0.01 eV (1% of their mean size) and at most 0.10 eV, in 174 cases, with two more k-points each way in rev-vdW-DF2. Lone atoms' formation energies then moved by a mean 0.01 eV (1% of their mean size) and at most 0.14 eV, in 171 cases. The Bader charges' grid wasn't tested.", "Our DFT code, a second code with its own datasets, differed on the energies between states and tops by a mean 0.02 eV (1% of their mean size) and at most 0.14 eV, in 122 cases, and in r²SCAN+rVV10 by a mean 0.02 eV (1% of their mean size) and at most 0.15 eV, in 122 cases. It didn't repeat the formation energies.", "On lattice sites, a larger slab moved those differences in rev-vdW-DF2 by a mean 0.11 eV (13% of their mean size) and at most 0.53 eV, in 18 cases, and the formation energies by a mean 0.09 eV (5% of their mean size) and at most 0.59 eV, in 20 cases.", "Between the atoms, a larger slab moved those differences in rev-vdW-DF2 by a mean 0.08 eV (4% of their mean size) and at most 0.37 eV, in 9 cases, and the formation energies by a mean 0.05 eV (4% of their mean size) and at most 0.20 eV, in 9 cases.", "With three times the starts, on the same potential, 1 of 119 states and 1 of 15 tops were new or over 0.05 eV lower."], "sites": [{"site_under_the_outermost_atoms_Å": 0.2, "the_guest_lies": "in the site", "formation_energy_eV": {"rev-vdW-DF2": -1.13, "RPBE": -1.2, "BEEF-vdW": -1.17, "r²SCAN+rVV10": -1.42, "range": "0.29 eV, 24% of their mean size", "signs": "agree"}, "energy_over_that_at_4.1_Å_eV": {"rev-vdW-DF2": -0.36, "RPBE": -0.36, "BEEF-vdW": -0.39, "r²SCAN+rVV10": -0.43, "range": "0.07 eV, 18% of their mean size", "signs": "agree"}, "in_rev-vdW-DF2": {"move_off_the_site_Å": 0.09, "height_over_the_clean_face's_outermost_atoms_Å": -0.11, "nearest_neighbours_Å": {"Al": [2.47, 2.47, 2.51, 2.51, 2.52, 2.52], "Co": [2.85, 2.85, 2.88, 2.88]}, "bader_charge_e": -2.18, "largest_move_of_a_film_atom_Å": 0.06, "it_and_its_neighbours_Å": "Rh 0.00 0.00 -0.11; Al -0.48 1.35 -2.12; Al 0.48 -1.35 -2.12; Al -1.43 -2.06 0.02; Al 1.43 2.06 0.02; Al 2.41 -0.70 0.02; Al -2.41 0.70 0.02; Co 1.90 0.67 -2.13; Co -1.90 -0.67 -2.13; Co 0.96 -2.71 -0.20; Co -0.96 2.71 -0.20"}}, {"site_under_the_outermost_atoms_Å": 2.1, "the_guest_lies": "in the site", "formation_energy_eV": {"rev-vdW-DF2": -0.82, "RPBE": -0.86, "BEEF-vdW": -0.82, "r²SCAN+rVV10": -1.03, "range": "0.21 eV, 24% of their mean size", "signs": "agree"}, "energy_over_that_at_4.1_Å_eV": {"rev-vdW-DF2": -0.05, "RPBE": -0.03, "BEEF-vdW": -0.04, "r²SCAN+rVV10": -0.04, "range": "0.02 eV, of values near zero", "signs": "too near zero to tell"}, "in_rev-vdW-DF2": {"move_off_the_site_Å": 0.03, "height_over_the_clean_face's_outermost_atoms_Å": -2.12, "nearest_neighbours_Å": {"Al": [2.49, 2.49, 2.5, 2.5, 2.5, 2.5, 2.63, 2.63], "Co": [2.8, 2.8, 2.85, 2.85, 2.85, 2.85]}, "bader_charge_e": -2.25, "largest_move_of_a_film_atom_Å": 0.09, "it_and_its_neighbours_Å": "Rh 0.00 0.00 -2.12; Al 0.48 -1.36 -4.15; Al -0.48 1.36 -4.15; Al -1.44 -2.04 -2.10; Al 1.44 2.04 -2.10; Al -2.41 0.68 -2.10; Al 2.41 -0.68 -2.10; Al 0.48 -1.36 0.09; Al -0.48 1.36 0.09; Co 1.90 0.67 -0.17; Co -1.90 -0.67 -0.17; Co 0.95 -2.68 -2.12; Co -0.95 2.68 -2.12; Co -1.90 -0.67 -4.14; Co 1.90 0.67 -4.14"}}, {"site_under_the_outermost_atoms_Å": 4.1, "the_guest_lies": "in the site", "formation_energy_eV": {"rev-vdW-DF2": -0.77, "RPBE": -0.83, "BEEF-vdW": -0.78, "r²SCAN+rVV10": -0.99, "range": "0.22 eV, 26% of their mean size", "signs": "agree"}, "in_rev-vdW-DF2": {"move_off_the_site_Å": 0.02, "height_over_the_clean_face's_outermost_atoms_Å": -4.12, "nearest_neighbours_Å": {"Al": [2.5, 2.5, 2.5, 2.5, 2.51, 2.51, 2.52, 2.52], "Co": [2.84, 2.84, 2.85, 2.85, 2.85, 2.85]}, "bader_charge_e": -2.47, "largest_move_of_a_film_atom_Å": 0.07, "it_and_its_neighbours_Å": "Rh 0.00 0.00 -4.12; Al 1.44 2.04 -4.11; Al -1.44 -2.04 -4.11; Al -2.41 0.68 -4.11; Al 2.41 -0.68 -4.11; Al 0.48 -1.36 -6.17; Al -0.48 1.36 -6.17; Al 0.48 -1.36 -2.05; Al -0.48 1.36 -2.05; Co 1.90 0.67 -2.11; Co -1.90 -0.67 -2.11; Co 0.95 -2.68 -4.12; Co -0.95 2.68 -4.12; Co -1.90 -0.67 -6.14; Co 1.90 0.67 -6.14"}}], "run_times": ["rev-vdW-DF2 single points on a crystal at several volumes in VASP, 3 runs (1 to 2 atoms): 338 to 432 s each on 16 vCPUs (AMD EPYC).", "RPBE single points on a crystal at several volumes in VASP, 3 runs (1 to 2 atoms): 24 to 76 s each on 16 vCPUs (AMD EPYC, Intel Xeon).", "BEEF-vdW single points on a crystal at several volumes in VASP, 3 runs (1 to 2 atoms): 242 to 399 s each on 16 vCPUs (AMD EPYC, Intel Xeon).", "r²SCAN+rVV10 single points on a crystal at several volumes in VASP, 3 runs (1 to 2 atoms): 82 to 214 s each on 16 vCPUs (AMD EPYC).", "a search with the learned potential PET-MAD, 4 runs (72 atoms): 43 to 66 s each on 16 vCPUs (AMD EPYC, Intel Xeon).", "rev-vdW-DF2 relaxation of a slab in VASP, with the learned potential PET-MAD choosing the steps, 5 runs (72 atoms): 560 to 721 s each on 16 vCPUs (AMD EPYC, Intel Xeon).", "rev-vdW-DF2 single point on a slab in VASP, with Bader's charges by critic2, 4 runs (72 atoms): 575 to 681 s each on 16 vCPUs (AMD EPYC, Intel Xeon).", "RPBE, BEEF-vdW and r²SCAN+rVV10 single points on a slab in VASP, 4 runs (72 atoms): 2,285 to 3,101 s each on 16 vCPUs (AMD EPYC, Intel Xeon).", "rev-vdW-DF2 test for spin in VASP, 4 runs (72 atoms): 3,014 to 12,688 s each on 16 vCPUs (AMD EPYC, Intel Xeon)."]}